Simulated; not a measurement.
{"formula": "Sr2NiRh4Sb3", "space_group": "P-4m2", "property": "magnetic moments under pressure", "method": {"name": "r²SCAN, from cells of slightly less and more volume with the shape and atoms relaxed, at 0 K", "program": "dft", "known_error": "In our tests of r²SCAN on three strongly magnetic metals, the net moment's fall with pressure was within 12% of the measured one in two of them, but three times too small in YFe₂, and in 29 crystals whose d ln m/d ln V was 1 or more, another meta-GGA found no magnetic order in half, and typically differed by a factor of two in the rest."}, "notes": ["The values leave out spin–orbit coupling.", "The remaining notes are on the crystal's structure and ground state.", "r²SCAN can give a metal moments that are too large, or that the real one lacks, and can choose the wrong order."], "values": {"log_moment_slope_with_log_volume": 2.0, "hydrostatic_bulk_modulus_GPa": 108}, "structure": {"cell": {"a": 4.402, "c": 10.728}, "sites": [["Sr", "2g", 0, 0.5, 0.2404], ["Ni", "1a", 0, 0, 0], ["Rh", "1c", 0.5, 0.5, 0.5], ["Rh", "1d", 0, 0, 0.5], ["Rh", "2g", 0, 0.5, 0.878], ["Sb", "1b", 0.5, 0.5, 0], ["Sb", "2g", 0, 0.5, 0.635]], "relaxed_in": "r²SCAN", "starting_structure": "a calculated one from the Alexandria database"}, "ground_state": {"method": "r²SCAN", "program": "dft", "energy_above_hull_meV_per_atom": 22, "magnetic_order": "ferromagnetic"}, "notes_on_the_results": {"notes": ["With 2% less and more volume (steps of 0.02 in ln V), and the shape and atoms relaxed, in the same magnetic order, the pressure changes by +2.26 and −2.05 GPa, which is a bulk modulus of 108 GPa. Each 1% of volume changes a by 0.41% and c by 0.17%.", "The integral of the spin density's size, which is 0.16 μB per atom, changes by −3.62% when squeezed and by +4.37% when stretched, so d ln m/d ln V is 2.00. The net moment changes by −0.006 and −0.006 μB per formula unit."]}, "run_times": {"this_property": ["r²SCAN relaxation in a fixed cell, 5 runs (10 atoms, 432 k-points, spin-polarised): from 32 s (1 step) to 56 s (4 steps) on 16 vCPUs (AMD EPYC), summing to 3.9 min."]}}